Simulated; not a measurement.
{"formula": "TiV5Mo2", "space_group": "I4/mmm", "property": "optical response and colour of a metal", "method": {"name": "r²SCAN", "program": "dft", "known_error": "In our tests on 21 metals, its reflectance near 633 nm missed the measured one by 4 percentage points in the median, but by 19 to 28 in copper, TiN and AuAl₂, and in an earlier test by 38 in VN."}, "notes": ["The spectrum is that of independent particles, without local fields or spin–orbit coupling. The free electrons' damping isn't calculated, but taken as 0.1 eV. The transitions between bands are smeared by 0.1 eV, and their lifetimes, which would smooth peaks and dips, are left out.", "A reflectance is a flat surface's at normal incidence, and the colour is that of its mirror reflection in daylight. They and ε are means over polarisations. The film is free-standing and has that mean ε, and the sunlight is AM1.5G. The sphere is far smaller than the wavelength, and a value for a range is a mean over photon energy. The dip is the lowest clear local minimum from 390 to 750 nm, and its place is only rough.", "These are the figures of the magnetic order that is given, and can change much with that order. The plasma energy and colour can be far off if the moments are false.", "The lowest plasmon is taken as the first energy at which ε₁ rises through zero with an ε₂ under 2, or under 5 if that zero is sharp. The strongest peak of energy loss can lie far higher. Over 8 eV ε₁ often grazes zero, so the plasmon can be many eV wide, and another zero could have counted. Its energy hasn't been tested against measurement.", "The remaining notes are on the crystal's structure and ground state.", "r²SCAN can give a metal moments that are too large, or that the real one lacks, and can choose the wrong order."], "values": {"unscreened_plasma_energy_of_free_electrons_eV": 6.35, "polarisation_of_plasmon_and_onset": "none, as they are those of the mean ε", "lowest_plasmon_eV": 10.66, "interband_onset_eV": null, "reflectance_percent": {"450 nm": 52, "550 nm": 55, "633 nm": 56, "650 nm": 57}, "permittivity_at_633_nm": {"ε1": -0.7, "ε2": 23}, "dip_in_reflectance": {"wavelength_nm": 440, "reflectance_percent": 52}, "interband_ε2": {"0.5 eV": 77, "0.75 eV": 50, "1 eV": 39, "1.25 eV": 26, "1.5 eV": 23, "2 eV": 22, "3 eV": 22, "5 eV": 11}, "plasmonic_quality_−ε1/ε2_at_633_nm": 0.03, "colour_CIELAB": {"L*": 79, "a*": -1, "b*": 3, "C*": 3}, "sunlight_absorbed_by_an_opaque_piece_percent": 35, "daylight_through_a_10_nm_film_percent": 19, "width_of_hyperbolic_range_eV": 0.0, "absorption_of_a_small_sphere_in_water_um2_per_um3": {"400 to 700 nm": 11, "700 to 1350 nm": 4.6}, "mean_interband_ε2_from_800_to_2500_nm": 40}, "structure": {"cell": {"a": 6.106, "c": 6.126}, "sites": [["Ti", "2a", 0, 0, 0], ["V", "2b", 0, 0, 0.5], ["V", "8f", 0.25, 0.25, 0.25], ["Mo", "4c", 0, 0.5, 0]], "relaxed_in": "r²SCAN", "starting_structure": "a calculated one from the Alexandria database"}, "ground_state": {"method": "r²SCAN", "program": "dft", "energy_above_hull_meV_per_atom": 45, "magnetic_order": "ferromagnetic"}, "notes_on_the_results": {"notes": ["The mean ε₁ first rises through zero at 2.03 eV, but with an ε₂ of 23 that is too damped to count as a plasmon. The lowest zero that is sharp, or has little loss, is the plasmon at 10.66 eV.", "Up to 8 eV, the mean ε₂ of the transitions between bands has local peaks of 26 at 3.5 eV and 4.1 at 7.3 eV. It is already over 1 at 0.3 eV, the lowest energy that is looked at, so no onset is given. A clear window, in which it stays under 1 just above the plasmon, is looked for only where the plasmon lies under 5 eV.", "The absorption of a small sphere of it in water has no strong, clear peak between 0.5 and 5 eV, but rises to 30 μm² per μm³ by 5 eV. The sphere's plasmon needs ε₁ near −3.5 and a small ε₂.", "From 2.39 eV to 2.54 eV, ε₁ is negative for one polarisation and positive for another, and that is the widest of several such stretches. But to count as hyperbolic it has to be larger in size than ε₂ in both, and no such range is 0.05 eV wide. Within that stretch it comes nearest at 2.48 eV, where ε is 0.90 + 22i across c and −0.27 + 22i along c."]}, "run_times": {"this_property": ["r²SCAN single point with independent-particle optics (8 atoms, 768 k-points, 384-point k-mesh for the optics, 132 bands, k·p interpolation between the k-points, spin-polarised): 2.1 min on 4 vCPUs (AMD EPYC)."]}}